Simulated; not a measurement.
{"formula": "Sr6Rh5O15", "space_group": "R32", "property": "band gap and magnetic moments under pressure", "method": {"name": "r²SCAN, from cells of slightly less and more volume with the shape and atoms relaxed, at 0 K", "program": "dft", "known_error": "In our tests of r²SCAN on nine mostly stiff crystals without moments, the gap's dE/d ln V was on average 1.0 eV from the measured one and its dE/dP 7 meV per GPa, though a soft crystal's error per GPa can be many times that, and those tests say nothing of a magnet's slopes."}, "notes": ["The remaining notes are on the crystal's structure and ground state.", "r²SCAN can choose the wrong magnetic order, or give one to a crystal that really has none."], "caution": "The crystal's structure or ground state is in some doubt; see the notes after the results.", "structure": {"cell": {"a": 9.666, "c": 13.062}, "sites": [["Sr", "9d", 0.6443, 0, 0], ["Sr", "9e", 0.3187, 0, 0.5], ["Rh", "3a", 0, 0, 0], ["Rh", "6c", 0, 0, 0.2083], ["Rh", "6c", 0, 0, 0.4029], ["O", "9e", 0.8361, 0, 0.5], ["O", "18f", 0.0177, 0.1744, 0.6917], ["O", "18f", 0.043, 0.872, 0.1073]], "relaxed_in": "r²SCAN", "starting_structure": "a calculated one from the Materials Project"}, "values": {"gap_slope_with_pressure_meV_per_GPa": 11.4, "gap_slope_with_log_volume_eV": -1.1, "least_direct_gap_slope_with_log_volume_eV": -1.21, "log_moment_slope_with_log_volume": 4.28, "hydrostatic_bulk_modulus_GPa": 96.6}, "ground_state": {"method": "r²SCAN", "program": "dft", "energy_above_hull_meV_per_atom": 0, "band_gap_eV": 0.3, "magnetic_order": "antiferromagnetic"}, "notes_on_the_results": {"notes": ["With 1% less and more volume (steps of 0.01 in ln V), and the shape and atoms relaxed, in the same magnetic order, the pressure changes by +0.98 and −0.95 GPa, which is a bulk modulus of 96.6 GPa. Each 1% of volume changes a by 0.40% and c by 0.21%.", "The r²SCAN gap changes by +12 meV when squeezed and by −10 meV when stretched, so dE/d ln V is −1.10 eV and dE/dP is 11.4 meV per GPa.", "The least direct gap changes by +13 meV when squeezed and by −11 meV when stretched, so its dE/d ln V is −1.21 eV and its dE/dP is 12.5 meV per GPa.", "The integral of the spin density's size, which is 0.09 μB per atom, changes by −4.63% when squeezed and by +3.93% when stretched, so d ln m/d ln V is 4.28.", "The remaining notes are on the crystal's structure and ground state.", "In its magnetic order, a distortion shifts atoms by up to 0.04 Å, which is averaged out in the structure that is given.", "Without a U, the gap in r²SCAN of a compound with moments on an open d shell can be several times too narrow.", "The ground state leaves out spin–orbit coupling, which is strong on Rh, and can change or remove the moments, and with them the order and any gap."]}, "run_times": {"this_property": ["r²SCAN relaxation in a fixed cell, 7 runs (52 atoms, 64 k-points, spin-polarised): from 1.9 min (2 steps) to 4.8 min (7 steps) on 16 vCPUs (AMD EPYC), summing to 24 min.", "r²SCAN single point with band energies, 3 runs (52 atoms, 64 k-points, bands at 27 k-points, spin-polarised): 1.8 to 1.9 min each on 16 vCPUs (AMD EPYC), summing to 5.4 min.", "Together these used 7.7 vCPU-hours."]}}